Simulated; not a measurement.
{"formula": "C18H24N6NiS4", "space_group": "C2", "property": "Bader charges", "method": {"name": "r²SCAN+rVV10, with Bader's analysis of the density", "program": "our DFT code", "known_error": "In our tests on over 100 crystals, our DFT code's and VASP's mean charges of an element differed by 0.01 e in the median, and by about 0.3 e at most, in perchlorates, where our DFT code's match a calculation with all the electrons."}, "notes": ["Sites are numbered by element in the order of the structure's list, and are given only where an element's atoms differ by 0.05 e or more.", "A Bader charge is not an oxidation state: in a salt it's usually smaller, and in an alloy it also counts how the atoms share the space.", "Our own script averages the atoms' charges, and gives any maximum of the density on a bond between two like atoms of a non-metal or metalloid to those atoms."], "caution": "The crystal's structure or ground state is in some doubt; see the notes after the results.", "structure": {"cell": {"a": 16.006, "b": 4.948, "c": 14.623, "beta": 114.02}, "sites": [["N", "4c", 0.0633, 0, 0.1406], ["N", "4c", 0.1324, 0.8157, 0.1791], ["N", "4c", 0.239, 0.5794, 0.1459], ["H", "4c", 0.0015, 0.5325, 0.7884], ["H", "4c", 0.007, 0.3672, 0.3609], ["H", "4c", 0.0463, 0.392, 0.9093], ["H", "4c", 0.0908, 0.293, 0.8215], ["H", "4c", 0.0922, 0.1846, 0.5429], ["H", "4c", 0.0967, 0.8323, 0.7484], ["H", "4c", 0.1363, 0.6432, 0.6714], ["H", "4c", 0.1838, 0.5875, 0.8023], ["H", "4c", 0.2038, 0.1082, 0.699], ["H", "4c", 0.2096, 0.7987, 0.5509], ["H", "4c", 0.2116, 0.359, 0.2524], ["H", "4c", 0.24, 0.0061, 0.9059], ["Ni", "2a", 0, 0.0078, 0], ["C", "4c", 0.0285, 0.3475, 0.8307], ["C", "4c", 0.0417, 0.1302, 0.206], ["C", "4c", 0.0571, 0.2063, 0.3812], ["C", "4c", 0.0824, 0.0774, 0.3119], ["C", "4c", 0.1034, 0.1092, 0.4793], ["C", "4c", 0.1572, 0.7415, 0.7442], ["C", "4c", 0.1644, 0.9077, 0.4853], ["C", "4c", 0.1693, 0.7552, 0.1161], ["C", "4c", 0.2297, 0.9508, 0.7563], ["S", "4c", 0.1332, 0.9083, 0.9989], ["S", "4c", 0.1656, 0.8351, 0.3716]], "relaxed_in": "r²SCAN+rVV10", "starting_structure": "a measured one from the Crystallography Open Database"}, "values": {"mean_charges_e": {"N": -0.98, "H": 0.08, "Ni": 0.77, "C": 0.16, "S": 0.07}, "charges_of_unlike_sites_e": {"N1": -0.84, "N2": -0.81, "N3": -1.29, "H1": 0.05, "H2": 0.06, "H3": 0.06, "H4": 0.03, "H5": 0.06, "H6": 0.02, "H7": 0.01, "H8": 0.03, "H9": 0.02, "H10": 0.1, "H11": 0.04, "H12": 0.46, "C1": -0.02, "C2": 0.63, "C3": -0.02, "C4": -0.22, "C5": -0.01, "C6": -0.02, "C7": -0.32, "C8": 1.05, "C9": 0.38, "S1": -0.22, "S2": 0.35}, "mean_basin_volumes_Å3": {"N": 12.4, "H": 6.3, "Ni": 14.2, "C": 9.8, "S": 25.9}}, "ground_state": {"method": "r²SCAN+rVV10", "program": "our DFT code", "energy_above_hull_meV_per_atom": 217, "magnetic_order": "none"}, "notes_on_the_results": {"notes": ["The remaining notes are on the crystal's structure and ground state.", "In our tests on crystals of molecules, so narrow a gap in r²SCAN+rVV10 was typically 40 to 50% narrower than HSE06's."]}, "run_times": {"this_property": ["Our DFT code, r²SCAN+rVV10 single point with Bader charges (53 atoms, 108 k-points): 45 s on 16 vCPUs (AMD EPYC)."]}}